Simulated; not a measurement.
{"material": "amorphous SiO₂/largely crystalline HfO₂ with an oxide layer of 75% Na and 25% Ti", "family": "dipole layers between amorphous silica and largely crystalline hafnia", "design": {"dopant": "Ti", "codopant": "Na", "share": 75}, "added_cations_1e14_per_cm2": {"Na": 5.44, "Ti": 1.81}, "method": "Learned potentials made this structure. NEP89 quenched the two films, and PET-MAD relaxed them, and then, with every mass set to 25 u, melted the middle of the stack at 5000 K, held it at 3200 K for 4.5 ps, cooled it to 1400 K in 9 ps and then to 100 K, and relaxed it. r²SCAN at 500 eV (PAW, Γ point, dipole correction) then relaxed it for up to 12 steps, towards 0.12 eV/Å. Atoms tagged 0 stayed where the potentials put them, and those tagged 2 moved as one body. The undoped stacks' and crystalline oxides' values were calculated beforehand in the DFT code, with the same PAW files. A threshold shift is the vacuum step of a blank, which is the same stack with a layer of HfO₂, less this stack's.", "check_against_measurements": "This method missed its check: for six elements, differences between mean shifts were 0.32 V off, where 0.25 was allowed and predicting no change gives 0.44. That supports a large change's direction, and not its size. The other quantities are unchecked. No measured shift was compared for Na. Measured with Ti alone, in other stacks: about +0.25 V for 1 nm of its oxide (Maeng et al., Applied Physics Letters 96, 082905, 2010).", "limits": "There is no silicon channel, gate metal or fixed charge, and the layer was put at the interface by hand. The potentials have no explicit long-range electrostatics. PET-MAD's energies favour large dipoles more than r²SCAN's do, so it probably exaggerates differences between layers. The slab's free faces can set its gap. The melt's height is fixed by an assumed volume for each oxide, which the added thickness mostly repeats.", "note": "This is one small glass. Its step scatters from glass to glass by 0.6 to 1.2 V, depending on the layer, so only the mean of many is a prediction. A state's shares are as the DFT code divides it among the atoms, and another division would give other shares.", "zero_of_the_shifts": "The blank only adds HfO₂ to HfO₂, which should shift nothing, yet its vacuum step lies 0.26 ± 0.05 V from that of the stack with no layer, for an unknown cause. So the zero of these shifts is unsure by about that much, and those from the blank were mostly more negative than the measured ones.", "threshold_shift_of_all_cells_V": {"mean": -1.309, "standard_error": 0.075, "cells": 128, "mean_from_the_stack_with_no_layer": -1.045}, "r2SCAN": {"vacuum_step_hafnia_less_silica_eV": -0.943, "slab_gap_eV": 2.915, "highest_filled_state_shares": {"Si": 0.06, "O": 0.93, "Hf": 0.0, "Na": 0.01, "Ti": 0.0}, "lowest_empty_state_shares": {"Si": 0.02, "O": 0.22, "Hf": 0.01, "Na": 0.01, "Ti": 0.74}, "threshold_shift_V": -0.684, "largest_force_left_eV_per_angstrom": 0.097, "dopants": {"Na": {"effective_coordination_number": 3.86, "oxygen_bond_angstrom": 2.354, "share_of_its_oxygens_on_Si": 0.5, "share_of_its_oxygens_on_Hf": 0.5}, "Ti": {"effective_coordination_number": 4.36, "oxygen_bond_angstrom": 1.862, "share_of_its_oxygens_on_Si": 0.67, "share_of_its_oxygens_on_Hf": 0.33}}, "Si_O_Si_bridges": 43, "oxygens_on_one_Si": 11, "O_O_bonds": 0}, "structure_from_the_learned_potentials": {"cell_angstrom": [10.5, 10.5, 28.0], "elements": "Si Si O O Si O O Si O Si Si Si O O O O Si Si O O O O Si O O O O O Si O Si O O O O O Si O Si O Si O O O O O O O O O Si O Si Si Si Si O Si O O O O O Si Si O O O O O O Si O O O O O O Hf O O O O O Hf O O Hf O Hf O O Hf O O O Hf Hf O Hf Hf O O Hf O O O O Hf Hf O Hf Hf Hf O O O O Hf O O O O O O O Hf O Hf Hf O O Hf O O O O Hf Hf Hf O Hf O O Na Ti Na O O Ti O O O Na Na Na Na O O", "tags": "100111101110010111010010101001011010100111000111111010001110000100111010112212212112222221111121121222211212222121211112221111112122212121211122111111111111111", "positions_angstrom": [[5.178, 5.294, 10.875], [10.06, 7.42, 6.113], [2.42, 7.739, 7.251], [3.604, 8.133, 9.612], [4.486, 2.193, 15.363], [0.652, 3.449, 9.29], [6.411, 5.655, 9.878], [6.4, 3.985, 6.659], [5.425, 9.692, 10.072], [2.828, 1.713, 11.566], [8.133, 2.241, 11.243], [7.18, 6.887, 5.807], [9.618, 8.591, 7.165], [3.85, 9.172, 12.078], [2.889, 2.609, 8.176], [0.508, 9.549, 9.707], [0.403, 3.251, 10.883], [7.641, 4.766, 9.351], [6.654, 5.325, 5.717], [0.228, 7.186, 10.665], [2.307, 5.9, 5.456], [6.117, 7.909, 5.076], [4.753, 8.386, 10.942], [0.992, 3.598, 6.65], [4.127, 4.489, 9.825], [8.722, 7.001, 5.247], [9.154, 9.007, 11.792], [6.251, 1.048, 8.223], [8.091, 9.01, 7.53], [7.763, 7.457, 14.452], [3.432, 8.661, 8.102], [2.151, 0.906, 10.315], [2.418, 0.761, 12.879], [0.709, 1.144, 8.097], [7.78, 3.483, 10.29], [4.889, 4.062, 7.229], [9.658, 5.985, 10.867], [2.571, 5.163, 7.93], [4.986, 8.916, 5.701], [1.215, 8.986, 12.221], [1.552, 0.129, 9.06], [10.408, 2.509, 17.169], [0.806, 8.001, 5.209], [0.138, 6.085, 6.874], [6.625, 2.439, 6.078], [7.613, 2.451, 12.725], [7.352, 0.931, 10.67], [5.709, 4.611, 12.26], [10.472, 4.717, 11.441], [8.994, 5.651, 9.439], [2.526, 9.648, 12.855], [2.778, 10.134, 8.094], [0.1, 8.779, 11.082], [1.266, 2.675, 7.984], [3.678, 4.028, 8.296], [6.469, 0.862, 6.598], [2.616, 9.182, 14.416], [3.84, 9.458, 15.457], [4.472, 6.706, 11.268], [7.447, 4.266, 7.859], [7.717, 10.283, 6.542], [4.834, 8.659, 7.307], [3.55, 8.438, 5.014], [6.649, 0.058, 9.498], [1.484, 5.181, 6.704], [7.299, 7.582, 7.292], [1.74, 2.97, 11.752], [7.819, 9.513, 9.021], [9.775, 2.118, 11.178], [5.354, 0.035, 5.674], [5.022, 8.411, 15.12], [2.321, 7.546, 5.637], [4.265, 0.52, 15.481], [7.611, 4.454, 19.24], [3.626, 4.382, 22.934], [6.072, 7.877, 22.982], [7.612, 0.863, 19.309], [6.391, 6.125, 21.17], [7.508, 0.877, 21.45], [0.325, 4.745, 15.8], [3.67, 6.122, 20.974], [10.413, 7.076, 18.114], [2.425, 2.59, 17.571], [8.925, 9.624, 20.973], [7.509, 4.376, 21.456], [8.879, 7.877, 22.931], [3.625, 0.878, 22.925], [2.26, 7.874, 21.452], [6.067, 0.872, 22.975], [1.171, 4.252, 17.563], [4.999, 0.488, 18.654], [5.021, 2.63, 16.896], [1.201, 7.785, 16.816], [4.325, 2.051, 11.467], [8.873, 0.879, 22.926], [3.178, 9.012, 16.884], [9.304, 5.86, 15.259], [10.173, 6.124, 22.559], [2.483, 7.782, 19.279], [2.26, 4.376, 21.456], [4.925, 9.622, 22.554], [6.39, 2.627, 21.168], [1.145, 9.625, 21.172], [6.357, 4.296, 17.286], [2.428, 4.553, 19.298], [6.07, 4.372, 22.986], [10.118, 4.428, 18.816], [8.919, 2.63, 20.974], [4.922, 6.123, 22.562], [2.257, 0.877, 21.454], [3.67, 2.633, 20.975], [8.852, 6.112, 18.872], [7.511, 7.874, 21.456], [4.025, 2.39, 18.759], [1.141, 6.124, 21.165], [0.667, 9.68, 17.246], [3.269, 3.076, 14.908], [7.827, 7.902, 19.324], [8.943, 2.605, 18.755], [8.877, 4.382, 22.932], [3.673, 9.622, 20.969], [1.14, 2.625, 21.164], [2.521, 0.766, 19.302], [5.338, 6.282, 17.325], [2.461, 6.02, 17.139], [10.236, 1.057, 19.253], [1.011, 1.02, 17.861], [5.131, 8.298, 19.012], [10.172, 9.624, 22.561], [3.779, 6.062, 18.772], [0.822, 7.872, 22.982], [0.816, 0.877, 22.983], [4.922, 2.625, 22.561], [4.922, 4.234, 18.813], [0.82, 4.373, 22.982], [8.363, 4.624, 14.044], [3.629, 7.876, 22.924], [3.576, 9.464, 18.873], [10.171, 2.625, 22.559], [6.474, 7.472, 16.092], [5.846, 2.276, 14.465], [6.682, 9.626, 18.82], [6.396, 9.623, 21.162], [8.919, 6.127, 20.973], [3.755, 5.271, 15.16], [7.836, 7.923, 12.589], [10.064, 9.194, 19.208], [6.049, 4.788, 15.287], [7.713, 2.845, 17.194], [6.7, 3.894, 13.696], [7.025, 9.191, 16.921], [8.026, 5.988, 16.89], [6.268, 8.294, 11.895], [7.142, 1.035, 15.998], [2.349, 6.284, 10.068], [1.243, 2.909, 14.127], [5.76, 0.892, 12.536], [8.514, 6.398, 11.92], [0.134, 7.386, 15.253]]}, "structure_after_r2SCAN": {"cell_angstrom": [10.5, 10.5, 28.0], "elements": "Si Si O O Si O O Si O Si Si Si O O O O Si Si O O O O Si O O O O O Si O Si O O O O O Si O Si O Si O O O O O O O O O Si O Si Si Si Si O Si O O O O O Si Si O O O O O O Si O O O O O O Hf O O O O O Hf O O Hf O Hf O O Hf O O O Hf Hf O Hf Hf O O Hf O O O O Hf Hf O Hf Hf Hf O O O O Hf O O O O O O O Hf O Hf Hf O O Hf O O O O Hf Hf Hf O Hf O O Na Ti Na O O Ti O O O Na Na Na Na O O", "tags": "100111101110010111010010101001011010100111000111111010001110000100111010112212212112222221111121121222211212222121211112221111112122212121211122111111111111111", "positions_angstrom": [[5.166, 5.301, 10.839], [10.06, 7.42, 6.113], [2.42, 7.739, 7.251], [3.6, 8.12, 9.601], [4.373, 2.192, 15.196], [0.644, 3.457, 9.277], [6.398, 5.668, 9.843], [6.4, 3.985, 6.659], [5.406, 9.697, 10.026], [2.796, 1.708, 11.546], [8.123, 2.229, 11.234], [7.18, 6.887, 5.807], [9.618, 8.591, 7.165], [3.863, 9.192, 12.04], [2.889, 2.609, 8.176], [0.491, 9.51, 9.612], [0.381, 3.241, 10.863], [7.628, 4.761, 9.351], [6.654, 5.325, 5.717], [0.223, 7.158, 10.605], [2.307, 5.9, 5.456], [6.117, 7.909, 5.076], [4.749, 8.386, 10.912], [0.992, 3.598, 6.65], [4.114, 4.493, 9.814], [8.722, 7.001, 5.247], [9.16, 9.021, 11.708], [6.251, 1.048, 8.223], [8.091, 9.01, 7.53], [7.723, 7.503, 14.342], [3.432, 8.661, 8.102], [2.095, 0.887, 10.314], [2.395, 0.745, 12.841], [0.709, 1.144, 8.097], [7.756, 3.488, 10.303], [4.889, 4.062, 7.229], [9.647, 5.973, 10.835], [2.571, 5.163, 7.93], [4.986, 8.916, 5.701], [1.23, 8.965, 12.091], [1.54, 0.118, 9.041], [10.28, 2.554, 16.954], [0.806, 8.001, 5.209], [0.138, 6.085, 6.874], [6.625, 2.439, 6.078], [7.625, 2.392, 12.726], [7.344, 0.925, 10.65], [5.682, 4.58, 12.192], [10.439, 4.702, 11.431], [8.986, 5.633, 9.411], [2.502, 9.638, 12.767], [2.778, 10.134, 8.094], [0.09, 8.755, 10.991], [1.266, 2.675, 7.984], [3.678, 4.028, 8.296], [6.469, 0.862, 6.598], [2.532, 9.121, 14.308], [3.773, 9.449, 15.308], [4.466, 6.704, 11.258], [7.447, 4.266, 7.859], [7.717, 10.283, 6.542], [4.834, 8.659, 7.307], [3.55, 8.438, 5.014], [6.644, 0.052, 9.484], [1.484, 5.181, 6.704], [7.299, 7.582, 7.292], [1.712, 2.966, 11.734], [7.818, 9.508, 9.019], [9.761, 2.099, 11.138], [5.354, 0.035, 5.674], [4.988, 8.462, 14.928], [2.321, 7.546, 5.637], [4.132, 0.525, 15.352], [7.473, 4.505, 19.026], [3.499, 4.425, 22.718], [5.944, 7.919, 22.766], [7.475, 0.914, 19.091], [6.264, 6.167, 20.954], [7.381, 0.919, 21.234], [0.244, 4.79, 15.614], [3.543, 6.164, 20.758], [10.289, 7.07, 17.818], [2.294, 2.648, 17.368], [8.798, 9.667, 20.757], [7.381, 4.418, 21.24], [8.752, 7.919, 22.715], [3.498, 0.92, 22.709], [2.132, 7.916, 21.236], [5.939, 0.915, 22.759], [1.048, 4.311, 17.393], [4.866, 0.518, 18.454], [4.888, 2.657, 16.724], [1.13, 7.812, 16.571], [4.288, 2.046, 11.386], [8.745, 0.921, 22.71], [3.132, 8.95, 16.715], [9.226, 5.91, 15.104], [10.046, 6.167, 22.343], [2.348, 7.824, 19.072], [2.132, 4.418, 21.24], [4.797, 9.665, 22.338], [6.263, 2.669, 20.952], [1.018, 9.668, 20.956], [6.229, 4.326, 17.126], [2.295, 4.613, 19.094], [5.943, 4.414, 22.77], [9.981, 4.454, 18.632], [8.791, 2.672, 20.758], [4.795, 6.166, 22.346], [2.129, 0.919, 21.238], [3.542, 2.675, 20.759], [8.739, 6.148, 18.662], [7.384, 7.917, 21.24], [3.886, 2.428, 18.558], [1.013, 6.166, 20.949], [0.636, 9.707, 17.038], [3.168, 3.065, 14.696], [7.708, 7.936, 19.104], [8.819, 2.634, 18.536], [8.75, 4.425, 22.716], [3.545, 9.665, 20.753], [1.012, 2.668, 20.948], [2.387, 0.812, 19.086], [5.228, 6.324, 17.134], [2.366, 6.06, 16.927], [10.102, 1.076, 19.018], [0.887, 1.066, 17.64], [5.003, 8.336, 18.826], [10.044, 9.666, 22.345], [3.669, 6.123, 18.563], [0.694, 7.915, 22.766], [0.688, 0.919, 22.767], [4.794, 2.668, 22.345], [4.779, 4.276, 18.627], [0.692, 4.415, 22.766], [8.296, 4.644, 13.929], [3.501, 7.918, 22.708], [3.446, 9.506, 18.675], [10.043, 2.668, 22.343], [6.398, 7.519, 15.944], [5.751, 2.25, 14.33], [6.55, 9.671, 18.633], [6.268, 9.666, 20.946], [8.791, 6.169, 20.757], [3.658, 5.27, 14.942], [7.841, 7.956, 12.51], [9.923, 9.225, 18.957], [5.94, 4.789, 15.127], [7.592, 2.885, 16.984], [6.656, 3.869, 13.619], [6.935, 9.248, 16.743], [7.901, 6.017, 16.704], [6.271, 8.293, 11.808], [7.047, 1.043, 15.829], [2.354, 6.278, 10.084], [1.061, 3.02, 14.094], [5.715, 0.858, 12.443], [8.508, 6.409, 11.882], [0.069, 7.426, 15.004]]}, "run_times": ["melt and quench of 2 cells with the learned potential PET-MAD, 64 runs (159 atoms): 2,550 to 6,234 s each on 4 vCPUs (AMD EPYC, Intel Xeon).", "r²SCAN relaxation, 128 runs (159 atoms): 99 to 938 s each on 16 vCPUs (AMD EPYC, Intel Xeon).", "HSE06 single point, 4 runs (159 atoms): 542 to 815 s each on 16 vCPUs (AMD EPYC, Intel Xeon)."]}